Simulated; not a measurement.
{"material": "amorphous SiO₂/largely crystalline HfO₂ with an oxide layer of 75% Mo and 25% Ta", "family": "dipole layers between amorphous silica and largely crystalline hafnia", "design": {"dopant": "Ta", "codopant": "Mo", "share": 75}, "added_cations_1e14_per_cm2": {"Mo": 5.44, "Ta": 1.81}, "method": "Learned potentials made this structure. NEP89 quenched the two films, and PET-MAD relaxed them, and then, with every mass set to 25 u, melted the middle of the stack at 5000 K, held it at 3200 K for 4.5 ps, cooled it to 1400 K in 9 ps and then to 100 K, and relaxed it. r²SCAN at 500 eV (PAW, Γ point, dipole correction) then relaxed it for up to 12 steps, towards 0.12 eV/Å. Atoms tagged 0 stayed where the potentials put them, and those tagged 2 moved as one body. The undoped stacks' and crystalline oxides' values were calculated beforehand in the DFT code, with the same PAW files. A threshold shift is the vacuum step of a blank, which is the same stack with a layer of HfO₂, less this stack's.", "check_against_measurements": "This method missed its check: for six elements, differences between mean shifts were 0.32 V off, where 0.25 was allowed and predicting no change gives 0.44. That supports a large change's direction, and not its size. The other quantities are unchecked. No measured shift was compared for Mo.", "limits": "There is no silicon channel, gate metal or fixed charge, and the layer was put at the interface by hand. The potentials have no explicit long-range electrostatics. PET-MAD's energies favour large dipoles more than r²SCAN's do, so it probably exaggerates differences between layers. The slab's free faces can set its gap. The melt's height is fixed by an assumed volume for each oxide, which the added thickness mostly repeats.", "note": "This is one small glass. Its step scatters from glass to glass by 0.6 to 1.2 V, depending on the layer, so only the mean of many is a prediction. A state's shares are as the DFT code divides it among the atoms, and another division would give other shares.", "zero_of_the_shifts": "The blank only adds HfO₂ to HfO₂, which should shift nothing, yet its vacuum step lies 0.26 ± 0.05 V from that of the stack with no layer, for an unknown cause. So the zero of these shifts is unsure by about that much, and those from the blank were mostly more negative than the measured ones.", "threshold_shift_of_all_cells_V": {"mean": -0.42, "standard_error": 0.08, "cells": 127, "mean_from_the_stack_with_no_layer": -0.156}, "r2SCAN": {"vacuum_step_hafnia_less_silica_eV": -0.839, "slab_gap_eV": 2.665, "highest_filled_state_shares": {"Si": 0.0, "O": 0.95, "Hf": 0.05, "Mo": 0.0, "Ta": 0.0}, "lowest_empty_state_shares": {"Si": 0.0, "O": 0.35, "Hf": 0.01, "Mo": 0.54, "Ta": 0.09}, "threshold_shift_V": -0.705, "largest_force_left_eV_per_angstrom": 0.094, "dopants": {"Mo": {"effective_coordination_number": 3.78, "oxygen_bond_angstrom": 1.77, "share_of_its_oxygens_on_Si": 0.12, "share_of_its_oxygens_on_Hf": 0.36}, "Ta": {"effective_coordination_number": 4.61, "oxygen_bond_angstrom": 1.901, "share_of_its_oxygens_on_Si": 0.1, "share_of_its_oxygens_on_Hf": 0.3}}, "Si_O_Si_bridges": 46, "oxygens_on_one_Si": 4, "O_O_bonds": 0}, "structure_from_the_learned_potentials": {"cell_angstrom": [10.5, 10.5, 30.0], "elements": "Si O Si Si Si O O O O Si O O Si O O O O O Si O O Si O O Si Si O Si O Si O O O O Si O O Si O Si O O O Si Si O Si Si Si O Si O O O Si O O O O O O O O Si O O O O O Si O O Hf O Hf O O O O O O Hf O O O Hf Hf O Hf O O Hf Hf Hf O O Hf O Hf O O Hf Hf Hf O Hf O O O Hf O O Hf Hf Hf O O O O O O Hf O O Hf O O O O O O O O O O Hf O O Hf Hf O O O O O O O O O O O O O O O Mo O O O O Mo O O Mo O Mo Ta Mo O Mo O O Ta O O", "tags": "0000100111000100000111001101100111011011100001101100001110011011110010002212121222122121222221112111211221222211221221211221112222211111121111111111111111111111111111111111111", "positions_angstrom": [[8.664, 9.329, 6.002], [10.185, 8.838, 5.941], [7.684, 6.596, 5.855], [7.259, 2.282, 8.281], [7.748, 9.096, 11.342], [2.057, 10.131, 5.923], [5.978, 1.662, 7.487], [3.078, 6.244, 11.819], [5.116, 7.744, 11.489], [2.779, 2.368, 8.881], [9.453, 3.037, 5.008], [3.985, 9.291, 7.398], [4.941, 5.082, 6.028], [10.061, 10.197, 9.089], [10.035, 4.465, 7.257], [1.264, 8.725, 7.987], [8.048, 9.364, 7.522], [1.68, 3.224, 8.055], [7.469, 8.053, 8.322], [3.691, 10.002, 12.137], [3.629, 7.335, 9.392], [2.102, 9.736, 12.01], [6.226, 5.941, 5.512], [8.746, 0.332, 5.392], [5.234, 4.369, 8.971], [4.225, 6.613, 10.741], [8.416, 2.32, 7.166], [9.201, 0.681, 10.05], [4.14, 3.196, 9.094], [5.539, 1.998, 5.942], [4.389, 0.881, 5.671], [9.005, 5.339, 11.036], [10.307, 7.586, 9.872], [7.847, 1.31, 9.44], [3.386, 0.126, 6.713], [2.253, 2.076, 10.397], [0.639, 5.069, 9.689], [2.026, 5.938, 5.876], [8.896, 10.227, 11.32], [4.954, 9.373, 11.366], [6.726, 3.692, 8.903], [6.88, 1.986, 5.019], [7.811, 8.13, 5.254], [4.512, 8.522, 8.7], [0.859, 4.606, 8.171], [10.176, 1.87, 10.506], [1.016, 1.934, 11.427], [1.22, 8.806, 6.365], [10.361, 6.153, 10.607], [5.094, 5.333, 10.275], [9.922, 4.499, 5.628], [8.8, 5.603, 5.233], [1.813, 5.718, 7.477], [5.887, 7.891, 8.181], [1.906, 6.802, 12.791], [8.058, 10.044, 15.192], [8.172, 2.943, 12.378], [4.932, 5.23, 7.632], [3.539, 5.602, 5.41], [1.668, 9.338, 10.496], [1.304, 0.614, 12.349], [0.9, 5.006, 5.112], [4.725, 9.689, 9.793], [0.563, 8.96, 9.386], [7.72, 8.279, 9.925], [5.465, 7.761, 19.03], [4.967, 3.49, 5.718], [1.839, 7.519, 5.623], [1.804, 8.422, 12.932], [8.409, 1.913, 5.595], [7.998, 6.759, 7.47], [3.024, 1.074, 7.956], [6.256, 5.246, 23.466], [7.368, 3.496, 23.175], [4.591, 10.386, 20.919], [10.089, 10.493, 22.978], [5.879, 3.436, 19.549], [7.699, 1.747, 24.989], [0.811, 2.008, 17.933], [4.89, 1.743, 24.941], [10.088, 3.489, 22.974], [3.592, 10.493, 24.564], [3.572, 1.693, 17.667], [2.12, 10.492, 23.172], [7.37, 10.498, 23.176], [1.904, 8.686, 19.743], [1.005, 1.743, 23.455], [6.024, 5.458, 21.204], [1.006, 8.743, 23.457], [2.448, 8.744, 24.987], [2.447, 1.746, 24.981], [8.844, 3.493, 24.562], [1.006, 5.242, 23.456], [9.908, 3.474, 20.83], [5.99, 10.493, 19.479], [4.877, 9.587, 16.926], [6.257, 8.747, 23.464], [8.677, 1.756, 21.03], [9.709, 6.991, 20.868], [8.716, 5.1, 21.084], [4.84, 10.496, 22.981], [4.596, 7.052, 20.877], [1.946, 5.327, 19.598], [8.844, 10.495, 24.564], [7.701, 5.244, 24.992], [2.191, 1.459, 19.329], [10.142, 1.744, 24.934], [4.891, 5.245, 24.94], [2.118, 6.993, 23.174], [6.254, 1.746, 23.465], [0.781, 10.361, 19.42], [6.5, 1.585, 17.523], [3.593, 6.992, 24.566], [3.59, 3.493, 24.564], [9.878, 0.061, 20.827], [10.087, 6.992, 22.974], [4.89, 8.743, 24.937], [3.295, 10.204, 19.312], [2.447, 5.243, 24.986], [0.667, 8.74, 21.385], [5.962, 1.692, 21.374], [8.846, 6.994, 24.565], [7.7, 8.75, 24.991], [0.753, 1.837, 21.119], [4.38, 3.439, 20.887], [3.378, 8.658, 21.237], [4.839, 6.994, 22.981], [10.142, 5.241, 24.931], [4.839, 3.493, 22.982], [2.119, 3.495, 23.169], [10.142, 8.738, 24.933], [4.413, 6.89, 16.418], [0.617, 7.04, 19.456], [6.009, 8.677, 21.335], [2.79, 3.479, 19.503], [7.246, 8.826, 19.517], [0.762, 5.172, 21.321], [7.368, 6.997, 23.181], [7.098, 1.727, 19.655], [7.248, 5.059, 19.654], [7.435, 6.867, 15.339], [3.471, 5.305, 21.062], [8.532, 0.133, 19.042], [10.427, 6.694, 16.19], [0.49, 3.939, 15.998], [8.019, 8.162, 12.645], [6.113, 4.252, 15.212], [8.994, 1.637, 16.835], [2.399, 8.482, 17.502], [7.577, 8.939, 17.481], [9.234, 4.882, 13.909], [3.231, 6.998, 19.254], [1.996, 6.101, 14.265], [0.205, 4.245, 19.011], [5.593, 8.776, 14.19], [1.174, 5.616, 15.9], [6.41, 9.951, 11.706], [0.55, 6.281, 12.07], [8.582, 4.41, 16.574], [0.62, 3.226, 12.364], [4.959, 0.964, 16.857], [10.232, 9.612, 16.903], [8.723, 8.849, 20.942], [8.711, 10.285, 16.962], [6.38, 5.438, 17.779], [4.102, 8.034, 17.611], [9.958, 3.16, 17.521], [7.083, 5.238, 16.163], [8.097, 6.91, 19.475], [9.4, 4.082, 12.427], [3.471, 1.612, 21.001], [4.892, 1.378, 15.232], [7.279, 8.49, 14.383], [8.466, 3.326, 19.049], [2.136, 5.558, 17.354]]}, "structure_after_r2SCAN": {"cell_angstrom": [10.5, 10.5, 30.0], "elements": "Si O Si Si Si O O O O Si O O Si O O O O O Si O O Si O O Si Si O Si O Si O O O O Si O O Si O Si O O O Si Si O Si Si Si O Si O O O Si O O O O O O O O Si O O O O O Si O O Hf O Hf O O O O O O Hf O O O Hf Hf O Hf O O Hf Hf Hf O O Hf O Hf O O Hf Hf Hf O Hf O O O Hf O O Hf Hf Hf O O O O O O Hf O O Hf O O O O O O O O O O Hf O O Hf Hf O O O O O O O O O O O O O O O Mo O O O O Mo O O Mo O Mo Ta Mo O Mo O O Ta O O", "tags": "0000100111000100000111001101100111011011100001101100001110011011110010002212121222122121222221112111211221222211221221211221112222211111121111111111111111111111111111111111111", "positions_angstrom": [[8.664, 9.329, 6.002], [10.185, 8.838, 5.941], [7.684, 6.596, 5.855], [7.259, 2.282, 8.281], [7.766, 9.062, 11.346], [2.057, 10.131, 5.923], [5.978, 1.662, 7.487], [3.087, 6.246, 11.823], [5.13, 7.735, 11.475], [2.78, 2.367, 8.878], [9.453, 3.037, 5.008], [3.985, 9.291, 7.398], [4.941, 5.082, 6.028], [10.085, 10.221, 9.097], [10.035, 4.465, 7.257], [1.264, 8.725, 7.987], [8.048, 9.364, 7.522], [1.68, 3.224, 8.055], [7.469, 8.053, 8.322], [3.711, 9.988, 12.138], [3.629, 7.336, 9.394], [2.121, 9.721, 12.021], [6.226, 5.941, 5.512], [8.746, 0.332, 5.392], [5.234, 4.366, 8.969], [4.228, 6.609, 10.741], [8.416, 2.32, 7.166], [9.205, 0.68, 10.066], [4.142, 3.191, 9.087], [5.539, 1.998, 5.942], [4.389, 0.881, 5.671], [9.024, 5.329, 11.034], [10.292, 7.594, 9.853], [7.86, 1.32, 9.444], [3.386, 0.126, 6.713], [2.252, 2.047, 10.382], [0.644, 5.079, 9.683], [2.026, 5.938, 5.876], [8.906, 10.203, 11.316], [4.976, 9.363, 11.367], [6.729, 3.696, 8.891], [6.88, 1.986, 5.019], [7.811, 8.13, 5.254], [4.512, 8.522, 8.7], [0.859, 4.606, 8.171], [10.169, 1.868, 10.562], [1.039, 1.924, 11.443], [1.22, 8.806, 6.365], [10.36, 6.166, 10.596], [5.092, 5.327, 10.271], [9.922, 4.499, 5.628], [8.8, 5.603, 5.233], [1.813, 5.718, 7.477], [5.887, 7.891, 8.181], [1.914, 6.796, 12.799], [8.233, 9.834, 15.094], [8.258, 2.963, 12.501], [4.932, 5.23, 7.632], [3.539, 5.602, 5.41], [1.675, 9.317, 10.509], [1.322, 0.601, 12.359], [0.9, 5.006, 5.112], [4.737, 9.684, 9.795], [0.568, 8.965, 9.391], [7.728, 8.267, 9.915], [5.555, 7.538, 18.919], [4.967, 3.49, 5.718], [1.839, 7.519, 5.623], [1.827, 8.415, 12.952], [8.409, 1.913, 5.595], [7.998, 6.759, 7.47], [3.024, 1.074, 7.956], [6.341, 5.021, 23.36], [7.453, 3.272, 23.069], [4.687, 10.162, 20.809], [10.174, 10.269, 22.872], [5.974, 3.214, 19.461], [7.783, 1.522, 24.883], [0.876, 1.823, 17.847], [4.974, 1.519, 24.835], [10.173, 3.264, 22.867], [3.677, 10.269, 24.458], [3.628, 1.481, 17.53], [2.204, 10.268, 23.066], [7.454, 10.274, 23.07], [1.998, 8.465, 19.641], [1.089, 1.518, 23.348], [6.109, 5.237, 21.105], [1.091, 8.519, 23.351], [2.532, 8.52, 24.881], [2.532, 1.521, 24.874], [8.929, 3.269, 24.456], [1.091, 5.018, 23.35], [10.01, 3.248, 20.733], [6.098, 10.266, 19.373], [4.995, 9.398, 16.821], [6.342, 8.523, 23.358], [8.762, 1.542, 20.921], [9.804, 6.766, 20.771], [8.806, 4.861, 20.996], [4.925, 10.272, 22.875], [4.685, 6.834, 20.78], [2.043, 5.109, 19.495], [8.928, 10.271, 24.458], [7.785, 5.02, 24.885], [2.297, 1.235, 19.193], [10.226, 1.52, 24.828], [4.975, 5.02, 24.834], [2.203, 6.769, 23.067], [6.338, 1.522, 23.359], [0.887, 10.148, 19.326], [6.547, 1.405, 17.416], [3.677, 6.768, 24.459], [3.675, 3.269, 24.458], [9.97, -0.154, 20.725], [10.172, 6.768, 22.868], [4.975, 8.518, 24.831], [3.407, 9.966, 19.187], [2.532, 5.019, 24.88], [0.758, 8.513, 21.273], [6.045, 1.462, 21.26], [8.931, 6.769, 24.459], [7.785, 8.525, 24.885], [0.84, 1.621, 21.024], [4.464, 3.219, 20.787], [3.468, 8.436, 21.134], [4.924, 6.769, 22.875], [10.227, 5.017, 24.824], [4.924, 3.269, 22.876], [2.204, 3.271, 23.063], [10.227, 8.514, 24.827], [4.546, 6.7, 16.315], [0.709, 6.822, 19.356], [6.104, 8.45, 21.223], [2.877, 3.261, 19.396], [7.354, 8.599, 19.408], [0.854, 4.949, 21.21], [7.453, 6.772, 23.075], [7.186, 1.502, 19.546], [7.345, 4.837, 19.58], [7.481, 6.591, 15.219], [3.558, 5.084, 20.96], [8.631, -0.099, 18.946], [10.42, 6.466, 16.3], [0.535, 3.766, 15.905], [8.078, 8.068, 12.586], [6.0, 4.076, 15.161], [9.086, 1.386, 16.792], [2.509, 8.238, 17.393], [7.744, 8.673, 17.377], [9.416, 4.939, 13.9], [3.323, 6.779, 19.154], [1.978, 6.078, 14.255], [0.271, 4.062, 18.893], [5.712, 8.661, 14.166], [1.187, 5.459, 15.864], [6.436, 9.925, 11.705], [0.568, 6.308, 12.041], [8.549, 4.033, 16.371], [0.706, 3.236, 12.364], [5.032, 0.768, 16.725], [10.401, 9.404, 16.807], [8.819, 8.632, 20.839], [8.863, 10.045, 16.866], [6.486, 5.23, 17.706], [4.218, 7.836, 17.512], [10.018, 2.968, 17.426], [7.09, 4.984, 16.059], [8.192, 6.682, 19.398], [9.49, 4.098, 12.434], [3.559, 1.383, 20.87], [4.965, 1.182, 15.1], [7.38, 8.284, 14.359], [8.554, 3.112, 18.939], [2.226, 5.356, 17.256]]}, "run_times": ["melt and quench of 2 cells with the learned potential PET-MAD, 64 runs (175 atoms): 2,414 to 6,155 s each on 4 vCPUs (AMD EPYC, Intel Xeon).", "r²SCAN relaxation, 128 runs (175 atoms): 132 to 1,248 s each on 16 vCPUs (AMD EPYC, Intel Xeon).", "HSE06 single point, 4 runs (175 atoms): 655 to 1,782 s each on 16 vCPUs (AMD EPYC, Intel Xeon)."]}